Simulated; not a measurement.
{"formula": "WO3", "space_group": "P2_1/c", "property": "point defect", "of": {"defect": "P on W's site"}, "method": {"name": "HSE06 supercell at one k-point, with the atoms relaxed from where r²SCAN left them after a search in PBEsol, and corrected for its size, with r²SCAN's changes of energy in a larger supercell of 160 atoms", "program": "VASP 6.6.1, with our DFT code for the band gap and the permittivities, and pydefect 0.10.1 for the correction", "known_error": "Only two deep acceptors' levels were checked, which were 0.06 and 0.13 eV deeper than measured; those tests had no larger supercell and no relaxation in the hybrid. This method failed a later check on impurities of many sorts, though it would have passed without the cases in Ge. It missed 11 of 52 measured levels, and we allowed at most a fifth. With each missed one put at a band edge, it was off by 17% of the gap on average, and a guess of mid-gap by 24%. That leaves out 54 more, which it hadn't settled or hadn't been run for. Of the 33 in hosts other than Ge it missed 2, and was off by 9%, against that guess's 24%."}, "notes": ["Charges from +3 to −1 were calculated, in a supercell of 64 atoms whose images lie 10.4 Å apart. There, at one mean-value k-point, away from Γ, VASP relaxed 60 defect structures with PBEsol, and then, with r²SCAN, the best at each charge that the defect held. A relaxation stops, often at its first step in the second functional, once it is predicted to gain under 4 meV more in the first or 8 meV in the second, and that gain is counted. One that runs out of steps may have up to 50 meV left. The size correction (after Kumagai and Oba) uses a static permittivity of 10 to 60 by axis.", "This P has no valence electron left to give once the defect's charge is −1, so at +1 and +3 the further holes are on the host's atoms. Only the nearest neighbours are listed, so longer bonds may be left out.", "In such a compound of W, HSE06's gap may be too wide as well as too narrow, and the levels' depths err with it.", "The remaining notes are on the crystal's structure and ground state.", "The gap in r²SCAN is typically 20 to 30% too narrow, by our tests."], "caution": "Some of these results are doubtful; see the notes after them.", "values": {"host_band_gap_eV": 3.08, "stable_charges": [3, 2, 1, -1], "transition_levels": [{"charges": "+3/+2", "above_valence_band_eV": 0.98, "below_conduction_band_eV": 2.09}, {"charges": "+2/+1", "above_valence_band_eV": 1.68, "below_conduction_band_eV": 1.4}, {"charges": "+1/-1", "above_valence_band_eV": 1.89, "below_conduction_band_eV": 1.19}]}, "structure": {"cell": {"a": 5.285, "b": 5.193, "c": 7.742, "beta": 91.37}, "sites": [["W", "4e", 0.2458, 0.2351, 0.2139], ["O", "4e", 0.0395, 0.5372, 0.2827], ["O", "4e", 0.2482, 0.1849, 0.4941], ["O", "4e", 0.4687, 0.5315, 0.7173]], "relaxed_in": "r²SCAN", "starting_structure": "a calculated one from the Materials Project"}, "ground_state": {"method": "r²SCAN", "program": "our DFT code", "energy_above_hull_meV_per_atom": 0, "magnetic_order": "none"}, "notes_on_the_results": {"notes": ["VASP then relaxed the perfect cell and five of the defect's structures in HSE06, on the same lattice. The perfect cell's atoms moved by up to 0.06 Å, which gained 0.16 eV, and the defect's structures were given the same moves beforehand. The valence-band top is the perfect cell's highest level, moved by r²SCAN's step from its k-point to the true top. The gap of 3.08 eV is HSE06's by our DFT code on r²SCAN's structure, less the 0.01 eV by which relaxing narrowed it at the cell's k-point. These values leave out spin–orbit coupling, which narrows the ground state's gap by 0.02 eV.", "With r²SCAN, VASP also relaxed the states that are stable or nearly so in a larger supercell, of 160 atoms whose images lie 13.9 Å apart, and corrected them likewise. That changed their energies by +0.03 eV at +3, −0.16 eV at +2, +0.15 eV at +1, +0.06 eV at 0 and +0.02 eV at −1. HSE06 wasn't run in that cell, and its energies at those charges are given the same changes. A still larger cell might move a level by up to as much again, either way.", "As the Fermi level rises through the gap, the defect's charge goes from +3 to +2, then +1, then −1. (+3/+2) lies 0.98 eV above the valence-band top and 2.09 eV below the conduction-band bottom. (+2/+1) lies 1.68 eV above the valence-band top and 1.40 eV below the conduction-band bottom. (+1/−1) lies 1.89 eV above the valence-band top and 1.19 eV below the conduction-band bottom. It takes more than one electron at once (negative U), and there the charge 0 lies 0.61 eV higher.", "Counting from the valence-band top, the study from r²SCAN's energies, in HSE06's gap of 3.09 eV on r²SCAN's structure, has (+3/+2) at 0.84 eV; (+2/+1) at 1.69 eV; (+1/−1) at 1.81 eV.", "At a charge of −1, it has 5 O at 1.54 to 1.82 Å, where W had 5 O at 1.74 to 1.99 Å. At a charge of +1, it has 4 O at 1.49 to 1.62 Å, where W had 5 O at 1.74 to 1.99 Å (of which 1 O is now 2.36 Å away), and lies 0.6 Å off the site, and one O atom has moved 1.3 Å towards the defect's site, and two O have formed a bond of 1.44 Å. At a charge of +2, with one unpaired electron and 88% of the atoms' spin on two O, it has 4 O at 1.47 to 1.71 Å, where W had 5 O at 1.74 to 1.99 Å (of which 1 O is now 2.39 Å away), and lies 0.7 Å off the site, and one O atom has moved 1.5 Å towards the defect's site, and two O have formed a bond of 1.31 Å. At a charge of +3, it has 4 O at 1.50 to 1.62 Å, where W had 5 O at 1.74 to 1.99 Å (of which 1 O is now 2.62 Å away), and lies 0.8 Å off the site, and one O atom has moved 1.6 Å off its site, and two O have formed a bond of 1.39 Å.", "The defect's own relaxation in HSE06 gained 0.11 eV at +3, 0.08 eV at +2, 0.09 eV at +1, 0.06 eV at 0 and 0.05 eV at −1.", "The functionals r²SCAN, HSE06 and DD-RSH-CAM agree that this defect can turn positive (a donor level) or negative (an acceptor level), and that it is stable at a charge of +3, +2, +1 and −1. A level counts here however deep it is, and needn't dope the crystal. Of the levels that can be compared, (+3/+2) differs most: r²SCAN, HSE06 and DD-RSH-CAM put it 27%, 32% and 39% of the way up their gaps, and differ by 12% of the gap. These results aren't independent: each hybrid starts from r²SCAN's structures and spins and tries no other charge, and r²SCAN takes HSE06's band edges."]}, "run_times": {"this_property": ["Our DFT code, r²SCAN single point (16 atoms, 48 k-points): 5 s on 4 vCPUs (AMD EPYC).", "Our DFT code, HSE06 single point with band energies (16 atoms, 48 k-points, bands at 4 k-points): 72 s on 16 vCPUs (Intel Xeon).", "Our DFT code, r²SCAN single point with band energies (16 atoms, 96 k-points, bands at 4 k-points): 7 s on 4 vCPUs (AMD EPYC).", "Our DFT code, r²SCAN DFPT Γ-point phonons, permittivity and Born charges with their ground state (16 atoms, 72 k-points, further k-points of its own for the field's response): 84 s on 16 vCPUs (Intel Xeon).", "pydefect, finite-size charge corrections, 72 runs: 1 to 4 s each on 4 vCPUs (AMD EPYC), summing to 2.5 min.", "Its runs, timed or not, include those on the perfect crystal, and the semilocal search for the defect's structures."]}}